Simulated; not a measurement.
{"property": "core-level binding energies and their shifts (XPS)", "surface": "bare hexagonal La₂O₃(0001)", "species": "HBr (hydrogen bromide), after a reaction on the surface. It is split into Br (bonded to the surface's La) and H (bonded to the surface's O). Within the adsorbate 1 Br–H bond opened. Within the slab 1 La–O bond formed.", "structure_from": "r²SCAN+rVV10 in our DFT code relaxed it, after a search with a learned potential. That search was for the whole adsorbate and met this product on the way, so other products may lie lower, and the barrier to it wasn't calculated. In that functional it lies at -2.11 eV from the clean slab and the free adsorbate.", "series": ["Core levels of the products of the adsorption of the hydrides of Ge, As, Se and Br on bare hexagonal La₂O₃(0001), changing the element", "Core levels of the products of the adsorption of the hydrogen halides on bare hexagonal La₂O₃(0001), changing the halogen", "Core levels of the products of the adsorption of HBr on bare oxides, changing the oxide", "Core levels of the products of the adsorption of HBr on hexagonal La₂O₃(0001), changing how the surface is ended"], "slab": "The slab was cut from the bulk crystal, with 2 layers of five planes, of which the lowest is held. Its back is bare and relaxed. Here its cell has 54 O, 36 La, Br and H in all, on 1.20 nm², which makes 0.83 of the added species per nm².", "definition": "A binding energy is the energy that takes one electron out of that atom's core shell, with the other electrons relaxed and the nuclei held, as in the main line of an X-ray photoelectron spectrum (XPS). It counts from the clean face's vacuum level, with the substrate's own lines held where they are on the clean face, as spectra are aligned in practice. A measured spectrum counts from the sample's Fermi level, and so lies several eV lower, so it's the distances between the lines here, the substrate's included, that compare with one. A shift is this line less the other, so that a positive one is a higher binding energy. Its initial-state part is the change in the depth of the shell's Kohn–Sham level without a hole, and its final-state part is the rest, which is negative where the hole is better screened. Satellites, multiplets and vibrations are left out.", "method": "Plane-wave PAW DFT in VASP 6.6.1, in r²SCAN, HSE06 and PBEsol, all on that one structure, with a cutoff of 450 eV, real-space projectors, Gaussian smearing of 0.05 eV, the Γ point, and the Coulomb kernel cut off across the vacuum. The PAW files are O, La, Br_GW and H. Each energy is the difference of two self-consistent total energies, with and without the hole (ΔSCF). The hole is spherical and has no spin, and the rest of the core is frozen. The runs have no spin. The electron leaves the slab. Our own classical correction turns the thin slab, with a hole in every cell, into a thick solid with one hole. It treats the hole as a charge in a layered dielectric (after Komsa and Pasquarello, Phys. Rev. Lett. 110, 095505, 2013), whose permittivity is the slab's own answer to a field in r²SCAN. With a hole the bands' fillings are held, with few or no empty bands, so VASP's warnings of too few bands and of their order are expected. The energy is minimised until a step gains under 3 meV, or for at most 16 steps (twice, if those still gain over 30), in PBEsol from the ground state's orbitals, and then in each other functional from the last one's. That aims at the state which grows out of the ground state, though where the hole pulls an empty level down, electrons can drift into it. Charges are Bader's, from critic2, and count the hole's own. They're only a rough guide to a shift, since a hole makes its atom's basin swell, and the border between two atoms of one element moves easily. So a species' gain of Bader electrons overstates what the hole draws from the slab, most of all where its atom is bonded to the surface. A bond here is a distance within about 0.4 Å of the sum of two covalent radii.", "scale": "The calculation gives only differences, so each functional is made to match one measured line of each element, which no shift depends on: Br 3d5/2 at 77.36 eV in HBr gas (as given by Beach, 1985); O 1s at 539.9 eV in H2O gas (as given by Ozaki et al., 2016).", "known_errors": "Our lab check was on OH, water and small molecules on oxides, half of them on TiO₂. r²SCAN missed 14 measured shifts between two lines of one element in one sample by 0.30 eV on average, or 11% of their mean size (HSE06 by 0.31 eV and PBEsol by 0.29 eV), and by 1.1 at most, and had the right sign in 14 of the 14 of 0.2 eV or more. It missed 4 distances between lines of unlike elements by 0.34 eV on average, or 0.16% (HSE06 by 0.26 eV and PBEsol by 0.53 eV), and by 0.5 at most. That met our own marks. It had no case like this one, with such a species on this sort of substrate, so these values' errors may be larger. On the molecules by which we chose the PAW files, r²SCAN's shifts differed on average from those of all-electron PySCF, whose whole core relaxes, by 0.08 eV for Br (3%; 4 molecules; 0.01 eV in the final-state part alone) and 0.03 eV for O (2%; 8 molecules; 0.05 eV in the final-state part alone). In tests on a few insulators and semiconductors, a line moved by 0.03 eV on average and 0.16 at most with the holes twice as far apart, at the same coverage (21 holes, in PBEsol); by 0.03 eV on average and 0.10 at most with a thicker slab (9 holes, in PBEsol); by 0.01 eV on average and 0.08 at most with a finer k-mesh (15 holes, in PBEsol); by 0.03 eV on average and 0.13 at most with a cutoff of 600 eV and exact projectors (9 holes, in r²SCAN). Between our thin slabs of one compound, the distance of the substrate's own lines from each other varies by up to about 0.4 eV (0.7 in SrTiO₃). No shift of a surface species from a free molecule was checked against measurements, and such a one also has the error of the face's vacuum level. The lines are for this coverage, and include the field of the species in the other cells. In three PBEsol tests outside metals, a quarter of the coverage moved a line by 0.14 to 0.37 eV, or 14 to 27% of the species' change to the vacuum level. A line also depends on its structure: bonds 0.02 Å shorter moved one molecule's Hf 4f by 0.22 eV.", "not_calculated": "La's line, which charge transfer splits in two.", "substrate": {"about": "Its own lines are of a hole on one atom near the clean slab's middle, which is only 5 Å under its outermost atoms, moved by their initial-state shifts to the mean of that element's atoms there.", "doubt": "The energy of the hole in O was slow to settle, so such a line, and the shifts from it, are less sure.", "binding_energy_eV": {"O 1s": {"r²SCAN": 533.14, "HSE06": 533.09, "PBEsol": 533.43}}, "electronic_permittivity_in_the_slab's_middle_in_r²SCAN": 4.3, "change_of_the_vacuum_level_from_the_clean_face's_in_r²SCAN_eV": 0.55}, "lines": [{"line": "Br 3d5/2", "atom": "Br1", "which_is": "Br, bonded to 2 La of the surface", "atoms_like_it_with_itself": 1, "bond_lengths_ang": {"surface La": [3.15, 3.19]}, "hydrogen_bonds": ["accepted from O, 2.57 Å from the H"], "height_over_the_clean_face's_outermost_heavy_atom_ang": 1.9, "doubt": "Its energy was slow to settle, as La₂O₃'s is without a hole too, and so is a little less sure.", "binding_energy_eV": {"r²SCAN": 72.87, "HSE06": 72.9, "PBEsol": 72.94}, "shifts": [{"from": "free HBr's Br bonded to H", "eV": {"r²SCAN": -4.49, "HSE06": -4.46, "PBEsol": -4.42}, "initial-state_part_in_r²SCAN_eV": -2.2, "final-state_part_in_r²SCAN_eV": -2.29}], "in_r²SCAN": {"bader_charge_without_and_with_the_hole_e": [-0.77, 0.03], "species'_gain_of_bader_electrons_with_the_hole": 0.2, "correction_for_the_hole's_images_already_included_eV": 3.08}}, {"line": "O 1s", "atom": "O2", "which_is": "surface O bonded to H and 3 La", "atoms_like_it_with_itself": 1, "bond_lengths_ang": {"H": [0.97], "La": [2.45, 2.57, 2.61]}, "hydrogen_bonds": ["donated to Br, 2.57 Å from the H"], "height_over_the_clean_face's_outermost_heavy_atom_ang": 0.4, "doubt": "Its energy was slow to settle, as La₂O₃'s is without a hole too, and so is a little less sure.", "binding_energy_eV": {"r²SCAN": 535.65, "HSE06": 535.67, "PBEsol": 535.68}, "shifts": [{"from": "the substrate's own line", "eV": {"r²SCAN": 2.51, "HSE06": 2.58, "PBEsol": 2.26}, "initial-state_part_in_r²SCAN_eV": 1.25, "final-state_part_in_r²SCAN_eV": 1.26}], "in_r²SCAN": {"bader_charge_without_and_with_the_hole_e": [-1.39, -0.88], "correction_for_the_hole's_images_already_included_eV": 2.87}}, {"line": "O 1s", "atom": "O3", "which_is": "surface O bonded to 4 La", "atoms_like_it_with_itself": 1, "bond_lengths_ang": {"La": [2.33, 2.36, 2.38, 2.57]}, "height_over_the_clean_face's_outermost_heavy_atom_ang": -0.9, "doubt": "Its energy was slow to settle, as La₂O₃'s is without a hole too, and so is a little less sure.", "binding_energy_eV": {"r²SCAN": 532.97, "HSE06": 532.95, "PBEsol": 533.27}, "shifts": [{"from": "the substrate's own line", "eV": {"r²SCAN": -0.17, "HSE06": -0.14, "PBEsol": -0.15}, "initial-state_part_in_r²SCAN_eV": -0.28, "final-state_part_in_r²SCAN_eV": 0.11}], "in_r²SCAN": {"bader_charge_without_and_with_the_hole_e": [-1.36, -0.85], "correction_for_the_hole's_images_already_included_eV": 2.72}}], "agreement_of_the_functionals": {"shifts_whose_sign_they_agree_on": 3, "shifts_whose_sign_they_disagree_on": 0, "their_mean_span": "0.14 eV, or 6% of the shifts' mean size"}, "clean_face's_top_atoms'_binding_energies_in_r²SCAN_eV": ["O bonded to 3 La, 0.0 Å deep: 533.11", "O bonded to 6 La, 2.1 Å deep: 532.89"], "structure": {"about": "In Å, with z along the outward normal. The atoms with lines are numbered, and the rest of the species and the slab's nearest atoms follow.", "cell_ang": [[11.786, 0.0, 0.0], [-5.893, 10.207, 0.0], [0.0, 0.0, 23.0]], "atoms": ["Br1 0.00 0.00 0.00", "O2 -1.97 -2.08 -1.47", "O3 0.12 1.50 -2.83", "H -1.72 -1.82 -0.57", "La 0.11 3.81 -2.56", "La -1.89 0.32 -2.50", "La 2.09 0.23 -2.40", "La -3.90 -3.16 -2.52", "La 0.09 1.45 -5.40", "La 0.16 -3.13 -2.45", "O -2.14 2.68 -4.05", "O 2.36 2.77 -4.04", "O -0.03 -1.18 -3.92", "O -3.66 -0.89 -3.87", "O -1.91 -4.14 -3.93", "O 2.14 -2.04 -1.93"]}, "run_times": ["the ground state of a slab in VASP, in PBEsol and then r²SCAN and then HSE06, with its answer to a field (92 atoms): 3,663 s on 16 vCPUs (AMD EPYC).", "a core hole of a slab in VASP, in PBEsol and then r²SCAN and then HSE06, 3 runs (92 atoms): 1,717 to 1,955 s each on 16 vCPUs (AMD EPYC)."]}